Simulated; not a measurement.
{"fragment": "O", "formula": "O", "covered_by": "O*, 8 in the cell, or 7.5 a nm²", "face": "Rh(211)", "about": "Part of a network of reactions for the thermal atomic layer deposition of Rh on itself. The slab was cut from the crystal at rev-vdW-DF2's lattice (a = 3.811 Å), and is 8.4 Å thick, with its lowest 50% of atoms held. It has (111) terraces three atoms wide, between (100) steps. In rev-vdW-DF2's tests of this slab with Cl, CO and an adatom, a finer k-mesh than the energies' moved an energy of adsorption by up to 0.02 eV (1.3%), a wider cell (where the site was the same) by 0.006 eV (0.4%), and more held layers by 0.03 eV (1.7%), where the percentages are of those energies' mean size. The clean slab has no moment in rev-vdW-DF2, but r²SCAN+rVV10 has a magnetic state that is 2 meV an atom lower, which isn't used.", "method": "Plane-wave PAW DFT in our DFT code. rev-vdW-DF2 made the structures and vibrations, from starts that learned potentials proposed, and r²SCAN+rVV10, optB88-vdW and RPBE are single points on those structures. optB88-vdW is close kin to rev-vdW-DF2, so their agreement shows little. RPBE has no dispersion, so it binds large fragments too weakly, to the slab and to each other. A star marks what is adsorbed. Energies are electronic, with no zero-point energy unless they say so. PET-MAD ran with D3 dispersion. The slab is Rh72, with its lowest 36 atoms held, in a cell of 1.07 nm² by 22.5 Å, with a dipole correction. Its k-mesh is 2×2 shifted for structures and 3×3 for energies, which are extrapolated from a Gaussian smearing of 0.2 eV. Each energy had a search for lower electronic states. rev-vdW-DF2's also tested for a magnet, and the other methods have spin only where it found one. In a bond or a structure the slab's atoms are marked (s) and the layer's (l), and z is from the slab's highest atom under the layer alone. Atoms count as bonded within 1.22 times the sum of their covalent radii plus 0.1 Å, and hollows of different stacking aren't told apart. Wavenumbers are with the slab held still, so by the reduced mass the stretch of a bond to one of its atoms is too low, by up to about half where that atom is much the lighter. The layer is held still too, so the stretch of a heavy atom's bond to one of its light atoms can be several times too low. The layer's copies are spectators, and whatever the equation names is added to them. Every structure has that same count, which stay whole on the slab but are arranged anew, and its energy is taken against the layer alone, as its own search arranged it, which needn't be the lowest way. What is added can squeeze the spectators into the rest of a small cell, which can cost more than on a wide face at this coverage. Only a metal atom that is added, bare or in a complex, may bond to spectators, and not if one of its ligands is their like. Any other bond to one counts as another species, and so as another step. Whether such a layer would form, or last at a process's temperature, isn't tested here.", "the_layer_alone_in_rev-vdW-DF2": {"copies_by_their_bonds": {"O to 3 Rh": 8}}, "known_errors": ["Against 9 binding energies of H, O and small molecules on Ru, Rh and Ir, derived from measurements, the mean absolute error was 0.33 eV (29% of the mean size) in rev-vdW-DF2, 0.49 (43%) in r²SCAN+rVV10, 0.33 (29%) in optB88-vdW and 0.29 (25%) in RPBE. In rev-vdW-DF2, all of them were too strong. RPBE's error is mostly that of NH₃ and two alkanes, which it binds too weakly or not at all. In rev-vdW-DF2, 7 differences between them of over 0.2 eV (0.61 on average) were 25% off, and 100% had the right sign. So rev-vdW-DF2 missed our pass mark (0.2 eV and 25%, with differences under 50% off and 85% right in sign). Trends between faces are barely tested. No measured case had a halogen, a precursor or a large ligand, or was on Mo or a compound.", "That check is of clean faces. Among spectators only two values were checked, water's binding among O on Ru and CO's barrier to burning among O on Rh (with 0.44 of a layer, against the measured 0.5), and the mean absolute error was 0.18 eV (20% of the mean size) in rev-vdW-DF2, 0.33 (37%) in r²SCAN+rVV10, 0.18 (21%) in optB88-vdW and 0.27 (30%) in RPBE. These are too few for a pass.", "A lower arrangement may exist. A fragment that is no step's reactant has seldom had such a start.", "Of 161 random states and tops on covered faces, a search twice as long from another seed found one lower by over 0.1 eV for 29 (18%), by 1.12 eV at most, and only a higher one for 25. It found one for 1 of the 2 that had none.", "In 14 random cases with no spin in the narrower cells, VASP's r²SCAN+rVV10 gave the saddles' heights over their two ends within 0.008 eV of this program's on average (1.0% of their mean size), and 0.04 eV at worst."], "search": "The learned potential PET-MAD relaxed 68 starts, and then 32 changes to the lowest. Some were set aside, as it bonded to a spectator (2 starts). Another learned potential relaxed the lowest again. DFT relaxed 2 of the proposed structures.", "reaction": "H2O(g) → O* + H2(g)", "its_energy_eV": {"covered": {"rev-vdW-DF2": 1.12, "r²SCAN+rVV10": 1.13, "optB88-vdW": 1.07, "RPBE": 1.46, "range": "0.39 eV, 33% of their mean size (0.06 eV without RPBE)", "signs": "agree"}, "clean": {"rev-vdW-DF2": 0.09, "r²SCAN+rVV10": 0.11, "optB88-vdW": 0.03, "RPBE": 0.37}}, "rise_from_the_clean_face_eV": {"rev-vdW-DF2": 1.02, "r²SCAN+rVV10": 1.02, "optB88-vdW": 1.04, "RPBE": 1.09, "range": "0.07 eV, 7% of their mean size (0.02 eV without RPBE)", "signs": "agree"}, "in_rev-vdW-DF2": {"bonded": "O to 3 Rh", "bonded_on_the_clean_face": "O to 2 Rh", "bonds_to_the_slab_Å": {"O1–Rh(s)": [1.97, 1.98, 2.0]}, "bader_charge_e": -0.69, "work_function_eV": {"the_layer_alone": 5.71, "with_it": 5.88}, "wavenumbers_cm-1": "357 391 481", "to_the_nearest_spectators_Å": ["O1–O(l) 2.92", "O1–O(l) 2.96", "O1–O(l) 3.20"], "structure_Å": "O1 0.00 0.00 0.04; Rh(s) -0.72 -0.80 -1.60; Rh(s) -0.34 1.75 -0.81; Rh(s) 1.78 -0.01 -0.86; O(l) 2.72 0.79 0.72; O(l) -2.53 -1.15 1.06; O(l) -1.15 2.94 0.58"}, "run_times": ["a search for a fragment's layers with the learned potential PET-MAD (97 atoms): 5,657 s on 16 vCPUs (AMD EPYC).", "anneals by molecular dynamics, and relaxations with a learned potential, and not DFT (80 atoms): 47 s on one shared H100.", "relaxations with a learned potential, and not DFT, 2 runs (80 to 81 atoms): 1 s each on one shared H100.", "rev-vdW-DF2 relaxation of a slab in our DFT code, 7 runs (80 to 81 atoms): 59 to 134 s each on 16 vCPUs (AMD EPYC).", "rev-vdW-DF2 single point on a slab in our DFT code, with a search for lower electronic states, 4 runs (80 to 81 atoms): 35 to 693 s each on 16 vCPUs (AMD EPYC, Intel Xeon).", "a search for a fragment's poses with the learned potential PET-MAD (73 atoms): 37 s on 16 vCPUs (AMD EPYC).", "a search for a fragment's poses among spectators with the learned potential PET-MAD (81 atoms): 307 s on 16 vCPUs (Intel Xeon).", "r²SCAN+rVV10 single point on a slab in our DFT code, with a search for lower electronic states, 2 runs (80 to 81 atoms): 150 to 164 s each on 16 vCPUs (AMD EPYC).", "optB88-vdW single point on a slab in our DFT code, with a search for lower electronic states, 2 runs (80 to 81 atoms): 43 to 60 s each on 16 vCPUs (AMD EPYC).", "RPBE single point on a slab in our DFT code, with a search for lower electronic states, 2 runs (80 to 81 atoms): 87 to 112 s each on 16 vCPUs (AMD EPYC, Intel Xeon).", "rev-vdW-DF2 force constants of an adsorbate by finite differences in our DFT code (81 atoms): 132 s on 16 vCPUs (Intel Xeon)."]}